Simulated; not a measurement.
{"formula": "ScSbSe3", "space_group": "P2_1/m", "property": "point defect", "of": {"defect": "Gd on Sb's site"}, "method": {"name": "HSE06 supercell at one k-point, with the atoms held where r²SCAN+rVV10 left them after a search in PBEsol, and corrected for its size, with the 4f electrons of Gd held in the core, as many as Gd³⁺ has", "program": "VASP 6.6.1, with our DFT code for the band gap and the permittivities, and pydefect 0.10.1 for the correction", "known_error": "This sort of defect wasn't checked systematically, but donors' levels deeper than 0.1 eV were 0.3 eV from measured ones on average, and anion vacancies' 0.5 eV; any level at which the 4f shell of Gd gains or loses an electron is missing, and so is any charge that needs one."}, "notes": ["Charges from +2 to −2 were calculated, in a supercell of 50 atoms whose images lie 10.5 Å apart. There, at one mean-value k-point, away from Γ, VASP relaxed 17 defect structures with PBEsol, and then, with r²SCAN+rVV10, the best at each charge that the defect held. A relaxation stops, often at its first step in the second functional, once it is predicted to gain under 4 meV more in the first or 8 meV in the second, and that gain is counted. One that runs out of steps may have up to 50 meV left. The size correction (after Kumagai and Oba) uses a static permittivity of 8 to 26 by axis.", "The 4f electrons of Gd are held in the core, so any band edge, level or trapping that they would bring is left out.", "An electron that might trap itself beside it wasn't sought. Only the nearest neighbours are listed, so longer bonds may be left out.", "The remaining notes are on the crystal's structure and ground state.", "Without spin–orbit coupling, a narrow gap in r²SCAN+rVV10 of a compound of Sb, Te, Hg or Tl can be too wide as well as too narrow."], "values": {"host_band_gap_eV": 1.13, "stable_charges": [0], "transition_levels": []}, "structure": {"cell": {"a": 7.007, "b": 3.888, "c": 9.657, "beta": 89.94}, "sites": [["Sc", "2e", 0.0688, 0.25, 0.326], ["Sb", "2e", 0.4195, 0.25, 0.7017], ["Se", "2e", 0.0876, 0.25, 0.8323], ["Se", "2e", 0.397, 0.25, 0.1587], ["Se", "2e", 0.7772, 0.25, 0.5095]], "relaxed_in": "r²SCAN+rVV10", "starting_structure": "a calculated one from the Alexandria database"}, "ground_state": {"method": "r²SCAN+rVV10", "program": "our DFT code", "energy_above_hull_meV_per_atom": 27, "magnetic_order": "none"}, "notes_on_the_results": {"notes": ["VASP then ran HSE06 on one of the defect's structures and on the perfect cell, with the atoms held. Those are the states that were stable in r²SCAN or might become so, and the hybrid hasn't tested any other charge. The valence-band top is the perfect cell's highest level, moved by r²SCAN's step from its k-point to the true top, and the gap of 1.1 eV is HSE06's by our DFT code. These values leave out spin–orbit coupling, which narrows the ground state's gap by 0.04 eV.", "The defect is neutral at every Fermi level, with no level found in the gap. No positive state was found to be stable in the gap. No negative state was found to be stable in the gap.", "Counting from the valence-band top, the study from r²SCAN+rVV10's energies, in the same gap, has no level in the gap.", "At a charge of 0, it has 6 Se at 2.78 to 2.96 Å, where Sb had 6 Se at 2.64 to 3.14 Å."]}, "run_times": {"this_property": ["Our DFT code, r²SCAN single point, 2 runs (10 atoms): 7 s (36 k-points) and 13 s (144 k-points) on 4 vCPUs (AMD EPYC).", "Our DFT code, r²SCAN single point with band energies (10 atoms, 96 k-points, bands at 139 k-points): 12 s on 16 vCPUs (AMD EPYC).", "Our DFT code, r²SCAN single point with band energies, 2 runs (10 atoms): 13 s (72 k-points, bands at 4 k-points) and 18 s (96 k-points, bands at 40 k-points) on 4 vCPUs (AMD EPYC).", "Our DFT code, HSE06 single point with band energies (10 atoms, 72 k-points, bands at 2 k-points): 2.9 min on 16 vCPUs (AMD EPYC).", "Our DFT code, r²SCAN DFPT Γ-point phonons, permittivity and Born charges with their ground state (10 atoms, 96 k-points, further k-points of its own for the field's response): 82 s on 16 vCPUs (AMD EPYC).", "pydefect, finite-size charge corrections, 14 runs: 2 to 4 s each on 4 vCPUs, summing to 41 s.", "Its runs, timed or not, include those on the perfect crystal, and the semilocal search for the defect's structures."]}}